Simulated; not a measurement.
{"property": "capture of carriers at a defect's level", "host": "α-quartz SiO₂", "formula": "SiO2", "space_group": "P3_221", "defect": "Ga on a site of Si next to an interstitial H", "symbol": "Ga_Si–H_i", "level": "(+1/0)", "series": ["Capture at the levels of Ga_Si–H_i in α-quartz SiO₂", "Capture at the (+1/0) level of Ga_Si in α-quartz SiO₂, alone and with a neighbouring defect", "Capture at the (+1/0) level of H_i in α-quartz SiO₂, alone and with a neighbouring defect"], "method": "Every value is calculated by DFT, and not measured, in our plane-wave PAW DFT code. Each is under its method's name: the screened hybrid HSE06; DD-r²SCAN, which is r²SCAN with a share of 1/ε∞ = 0.417 of unscreened exact exchange; the middle-range hybrid HISS; or plain r²SCAN, whose gap is too narrow. The cell has 144 sites, on r²SCAN's lattice, with one mean-value k-point and smooth cutoffs centred on 510 eV (HSE06 and HISS) and 540 eV (DD-r²SCAN and r²SCAN). Each charge's start came from a search of many sites, shapes and spins in r²SCAN and HSE06, on an earlier build. HSE06 relaxed those starts. To find two states that a downhill path joins, one charge's structure is then given the other charge and relaxed. Each method relaxed both states at those spins, and followed each along the line through the minima, with closed shells kept unpolarised. Lower electronic states were searched for at both minima's structures, and not at the other points. The points take a looser SCF tolerance than the default, which moved a test's energy by under 0.2 meV. Where the carrier leaves its orbital on the defect, the difference of the two curves is extended as a straight line. Levels have Kumagai and Oba's correction (Phys. Rev. B 89, 195205), and count from that method's own band edges. The ions beyond the cell are added, as a second vibration that a point charge displaces, to the relaxation energies, Huang–Rhys factors, light, barriers and cross-sections. Cross-sections follow Alkauskas, Yan and Van de Walle (Phys. Rev. B 90, 075202), on each method's anharmonic curves. All take HSE06's electron–phonon coupling with the bands within 26 meV of the edge, uncorrected for the cell's charge, and a point charge's Sommerfeld factor at HSE06's harmonic mean mass. That analysis is by our own code. There is no spin–orbit coupling, dispersion term, vibrational entropy or narrowing of the gap by vibrations.", "lab_check": {"result": "This kind missed most of the marks that were set before it was compared with measurements. Only its levels passed. The figures are HSE06's, mostly for Si, Ge and GaN, and no gate oxide or silicon nitride was checked.", "levels": "Passed in HSE06 and DD-r²SCAN, and missed in the other two. 55 of 57 were found, and missed by 0.13 eV on average (10% of the gap), and by up to 0.67. DD-r²SCAN's missed by 0.13, HISS's by 0.18 and r²SCAN's by 0.28. Differences within a host missed by 0.14 eV, which is 90% of their mean size, though those over 0.2 eV had the right sign in 93% of pairs. The only three in oxides (Ga₂O₃ and ZnO) were all about 0.4 eV too shallow (34 to 71% of their depth). HSE06's gaps of GaN and AlN are 8% too narrow, and the other hybrids' 5 to 16% too wide. Oxides' gaps may be further off.", "relaxation_energies": "Missed. 20 were too large by 0.17 eV on average (53% of the measured mean), as an offset and not a factor, and the other hybrids' were larger still. In GaN about 0.07 eV of that comes from how the measured ones are defined. Changes within a host were good to 28%, and those over 0.1 eV had the right sign in 96% of pairs. Ten phonon energies were 37% too low, largely as they leave out the ions beyond the cell.", "light": "Missed. All 16 energies were too low, by 0.45 eV on average (17%; DD-r²SCAN's missed by 12% and HISS's by 11%) and by up to 1.3 in ZnO, though changes over 0.2 eV within a host all had the right sign. Ten widths in GaN were within 11% on average, but their order was unreliable.", "cross_sections": "Missed badly. 30 of 44 got a value. The 16 that release under three times their relaxation energy were off by a median factor of 10, and by up to 10⁵. The other 14 were off by a median factor of about 6,000, and by up to 10¹⁰ or more, nearly all too low, as were all 7 at attractive centres.", "barriers": "Missed. The cross-sections' own had a value for only 11, which missed by 0.02 eV on average, or as much as their size. Of the 16 classical barriers on the curves, 8 were under 0.1 eV, and the rest were 0.12 to 2.3 eV. So a high barrier or a small cross-section here doesn't show that the real capture is slow."}, "known_error": "A random sample, of 69 levels of 25 defects, was repeated in HSE06 in a cell about twice as large, at one k-point. In gaps over 2 eV the levels moved by 0.3% of the gap on average, the relaxation energies by 1.5% of their mean and the barriers by 5% of theirs. In narrower gaps those were 1.3%, 7% and 27%, the last mostly in a few cases. Cross-sections typically moved under twofold, but at worst by over 10⁵ (in Ge). By the later, fuller set of those repeats, about one in nine distances between the minima, and one in seven Huang–Rhys factors, moved by 10% or more. Searching 26 crossings in all coordinates changed their barriers by about 20% of their mean, and lowered 5 by over 0.1 eV. In a small cell, VASP's HSE06 repeated 172 sums of the two relaxation energies to 0.3% of their mean in the wider gaps, and to 0.5% in the narrower. In one more it ended in another electronic state, and was 55% higher. A barrier that rests on an extended curve is rough. Searching 61 defects again, with three times the random moves, found a lower state at 7 of their 183 stable charges (4%).", "definitions": "Q is the mass-weighted distance along the straight line from the higher charge's minimum (x = 0) to the lower's (x = 1). A charge's relaxation energy is its energy at the other's structure above its own minimum. Its phonon energy is from the cell's curvature along Q about that minimum, and its Huang–Rhys factor counts the phonons in its relaxation. A barrier on the curves is the least classical energy at which the two states meet, with the carrier at its band's edge. Tunnelling or a crossing off the line can make a real activation energy far lower, and a repulsive centre's field adds to it. Marcus's is (released − λ)²/4λ, for the mean relaxation energy λ, where the two are within twofold. A capture is inverted if it releases more than the final charge's relaxation energy. Light's energies are vertical ones, between the level and that band's edge. They're given where they lie in the gap and both charges keep the carrier on the defect, and don't show that it glows. A width is at half height, for a Gaussian. It takes one vibration along the line for all those in the cell, and so is narrower than they would give wherever soft and stiff ones both take part. A cross-section is for direct capture by many phonons alone, into one final structure, and is the coefficient over √(3kT/m), with the density-of-states mass. It leaves out capture through excited or hydrogen-like states, other vibrations, Auger capture and light, so a real one can be far larger. The carrier is taken to be in its band, though many oxides trap holes by themselves. A host's atom between the sites, with an empty site beside it, has sometimes just swung aside by about 1 Å, with its bonds whole. A small v is a vacancy.", "notes_with_values_in_HSE06_unless_they_name_another_method": ["Some of these results are doubtful; see the notes after them."], "band_gap_eV": {"HSE06": 7.82, "DD-r²SCAN": 10.58, "HISS": 8.97, "r²SCAN": 6.61}, "level_above_valence_band_eV": {"HSE06": 0.23, "DD-r²SCAN": 1.93, "HISS": 0.8, "r²SCAN": -0.16}, "distance_between_the_minima_u½Å": {"HSE06": 2.22, "DD-r²SCAN": 2.45, "HISS": 2.45, "r²SCAN": 1.09}, "longest_move_of_an_atom_Å": {"HSE06": 0.18, "DD-r²SCAN": 0.21, "HISS": 0.21, "r²SCAN": 0.07}, "part_of_each_relaxation_energy_from_ions_beyond_the_cell_eV": 0.33, "states": [{"charge": 1, "net_spin_μB": 1, "structure_in_HSE06": "One Ga lies on a 4-fold site of Si, with 4 O at 1.74 to 1.93 Å. One H lies between the sites, with 1 O at 0.98 Å. Those two atoms are 2.45 Å apart.", "relaxation_is_a_rough_one_from_an_extended_curve_in": "HSE06, HISS and r²SCAN", "relaxation_energy_eV": {"HSE06": 0.99, "DD-r²SCAN": 1.5, "HISS": 1.38, "r²SCAN": 0.41}, "phonon_energy_meV": {"HSE06": 33, "DD-r²SCAN": 39, "HISS": 38, "r²SCAN": 22}, "Huang_Rhys_factor": {"HSE06": 22.0, "DD-r²SCAN": 33.0, "HISS": 31.0, "r²SCAN": 6.3}}, {"charge": 0, "net_spin_μB": 0, "structure_in_HSE06": "One Ga lies on a 4-fold site of Si, with 4 O at 1.76 to 2.00 Å. One H lies between the sites, with 1 O at 0.97 Å. Those two atoms are 2.48 Å apart.", "relaxation_energy_eV": {"HSE06": 1.4, "DD-r²SCAN": 1.77, "HISS": 1.73, "r²SCAN": 0.46}, "phonon_energy_meV": {"HSE06": 46, "DD-r²SCAN": 49, "HISS": 49, "r²SCAN": 30}, "Huang_Rhys_factor": {"HSE06": 26.0, "DD-r²SCAN": 32.0, "HISS": 31.0, "r²SCAN": 6.9}}], "electron_capture": {"reaction": "Ga_Si–H_i(+1) + e⁻ → Ga_Si–H_i(0)", "centre": "attractive", "energy_released_eV": {"HSE06": 7.59, "DD-r²SCAN": 8.65, "HISS": 8.17, "r²SCAN": 6.77}, "barrier_rests_on_an_extended_curve_in": "r²SCAN", "barrier_on_the_curves_eV": {"HSE06": "over 2.5", "DD-r²SCAN": "over 2.5", "HISS": "over 2.5", "r²SCAN": "over 2.5"}, "Marcus's_barrier_eV": {"HSE06": "over 2.5", "DD-r²SCAN": "over 2.5", "HISS": "over 2.5", "r²SCAN": "over 2.5"}, "emitted_light_eV": {"HSE06": 6.19, "DD-r²SCAN": 6.88, "HISS": 6.45, "r²SCAN": 6.31}, "its_width_at_0_K_eV": {"HSE06": 0.71, "DD-r²SCAN": 0.76, "HISS": 0.75, "r²SCAN": 0.51}, "absorbed_light_that_frees_the_carrier_eV": {"DD-r²SCAN": 10.15}, "doubts_on_the_cross_section": "In HSE06 the capture releases over three times its relaxation energy, where one vibration gives far too little, and other routes usually take over. An attractive centre often captures much faster through its hydrogen-like states.", "direct_multiphonon_cross_section_at_300_K_cm²": {"HSE06": "under 1e-24", "DD-r²SCAN": "under 1e-24", "HISS": "under 1e-24", "r²SCAN": "under 1e-24"}, "in_HSE06": {"coupling_eV_per_u½Å": 0.0093, "coupling_taken_at": "Ga_Si–H_i(+1)", "Sommerfeld_factor_at_300_K": 25.0}}, "hole_capture": {"reaction": "Ga_Si–H_i(0) + h⁺ → Ga_Si–H_i(+1)", "centre": "neutral", "energy_released_eV": {"HSE06": 0.23, "DD-r²SCAN": 1.93, "HISS": 0.8, "r²SCAN": -0.16}, "barrier_rests_on_an_extended_curve_in": "HSE06, DD-r²SCAN and HISS", "barrier_on_the_curves_eV": {"DD-r²SCAN": 0.04, "HISS": 0.07}, "Marcus's_barrier_eV": {"HSE06": 0.2, "DD-r²SCAN": 0.01, "HISS": 0.09, "r²SCAN": 0.2}, "emitted_light_eV": {"DD-r²SCAN": 0.43}, "absorbed_light_that_frees_the_carrier_eV": {"HSE06": 1.63, "DD-r²SCAN": 3.7, "HISS": 2.53, "r²SCAN": 0.29}, "direct_multiphonon_cross_section_at_300_K_cm²": {"HSE06": 7.8e-17, "DD-r²SCAN": 8.3e-15, "HISS": 2.1e-15, "r²SCAN": 1.1e-18}, "its_range_among_the_hybrids_in_decades": 2.0, "in_HSE06": {"coupling_eV_per_u½Å": 0.029, "coupling_taken_at": "Ga_Si–H_i(+1)", "Sommerfeld_factor_at_300_K": 1.0, "coefficient_at_300_K_cm³_per_s": 4.5e-10, "cross_section_cm²": {"150 K": 2.1e-17, "450 K": 1.9e-16}, "its_activation_energy_near_300_K_eV": 0.06}}, "agreement_between_methods": {"the_level_lies": {"in the gap's lower half": "HSE06, DD-r²SCAN and HISS", "outside the gap": "r²SCAN"}, "the_lower_barrier_on_the_curves_is": {"the hole's": "HSE06, DD-r²SCAN, HISS and r²SCAN"}, "the_electron's_capture_is": {"inverted": "HSE06, DD-r²SCAN, HISS and r²SCAN"}, "the_hole's_capture_is": {"not inverted": "HSE06, HISS and r²SCAN", "inverted": "DD-r²SCAN"}, "range_of_λ_among_the_hybrids_as_percent_of_its_mean": 30}, "atoms_in_HSE06": {"orbital_that_takes_the_carrier": "By Löwdin's projections at x = 0.5 and one k-point, which can make like atoms differ, it has 56% on O4 (mostly p), 11% on O7 (mostly p), 9% on O3 (mostly p) and 7% on O8 (mostly p), and 8% on the half of the atoms that is furthest from the defect.", "bonds_and_near_distances_that_change_most_Å_from_+1_to_0": ["O4–Ga1 1.910 → 1.761", "Si1–O4 1.695 → 1.584", "O1–Ga1 1.926 → 1.997", "Si2–O7 1.639 → 1.602", "Si1–O6 1.585 → 1.620", "O3–Ga1 1.743 → 1.778"], "columns": "atom | place at x = 0, in Å from the defect's middle | move to x = 1, in Å | moments at x = 0 and 1, in μB | Bader charges likewise", "nearest_atoms": ["Ga1 | 0.53 0.94 -0.58 | 0.17 0.03 0.02 | 0.01 0.00 | 2.05 2.06", "H1 | -0.53 -0.94 0.58 | 0.01 0.03 -0.07 | 0.00 0.00 | 0.67 0.66", "O1 | -0.54 0.03 0.74 | 0.02 0.01 -0.02 | 0.00 0.00 | -1.43 -1.44", "O2 | -0.14 2.50 -0.94 | -0.02 -0.05 -0.01 | 0.00 0.00 | -1.49 -1.52", "O3 | 0.67 -0.33 -1.78 | -0.08 0.01 -0.01 | 0.04 0.00 | -1.48 -1.53", "O4 | 2.19 1.22 0.30 | 0.04 0.00 -0.04 | 0.75 0.00 | -0.92 -1.53", "O5 | -0.48 -2.96 0.31 | 0.01 -0.03 -0.01 | 0.00 0.00 | -1.67 -1.67", "O6 | 2.54 -0.81 2.02 | 0.01 0.02 -0.03 | 0.00 0.00 | -1.67 -1.68", "Si1 | 3.20 0.54 1.49 | -0.06 0.07 -0.08 | 0.02 0.00 | 3.34 3.34", "O7 | 3.19 1.70 2.57 | 0.03 -0.06 0.07 | 0.08 0.00 | -1.61 -1.68", "O8 | 4.54 0.28 0.68 | 0.07 0.05 0.12 | 0.06 0.00 | -1.63 -1.68", "Si2 | 4.12 2.89 3.21 | -0.01 -0.04 0.01 | 0.00 0.00 | 3.35 3.35"]}, "curves_in_HSE06": {"columns": "x | Q in u½Å | the cell's energy in eV above its own minimum, of Ga_Si–H_i(+1) | of Ga_Si–H_i(0). Brackets mark a point that the curve leaves out, as one charge's electrons are changing their state there or before it, and a dash one that wasn't obtained.", "points": ["-1.93 | -4.30 | 2.601 | 7.401", "-1.42 | -3.15 | 1.399 | 5.274", "-0.93 | -2.07 | 0.602 | 3.544", "-0.48 | -1.07 | 0.158 | 2.197", "0.00 | 0.00 | 0.000 | 1.068", "0.25 | 0.56 | 0.039 | 0.622", "0.50 | 1.11 | 0.143 | 0.286", "0.75 | 1.67 | (0.272) | 0.074", "1.00 | 2.22 | (0.396) | 0.000", "1.35 | 2.99 | (0.634) | 0.156", "1.67 | 3.72 | – | 0.618", "2.00 | 4.43 | – | 1.419", "2.32 | 5.15 | – | 2.621"]}, "host_crystal": {"primitive_cell_Å": ["4.9192 0.0000 0.0000", "-2.4596 4.2602 0.0000", "0.0000 0.0000 5.4160"], "supercell_matrix": [[-2, 1, 0], [-2, -3, 0], [2, 1, 2]], "nearest_image_Å": 13, "means_over_directions_in_r²SCAN": {"optical_permittivity": 2.4, "static_permittivity": 4.5, "mean_longitudinal_optical_phonon_meV": 124}, "masses_of_one_band_and_valley_in_HSE06": {"electron": {"density_of_states": 0.49, "harmonic_mean": 0.49}, "hole": {"density_of_states": 4.2, "harmonic_mean": 3.0}}}, "notes_on_the_results": {"notes_with_values_in_HSE06_unless_they_name_another_method": ["In r²SCAN the level lies outside the gap, so one of the two charges would give up its carrier to a band.", "In r²SCAN part of the carrier's orbital lies far from the defect's middle, so its values may depend on the cell's size.", "A level that involves a strongly relaxed state can depend on the cell. "]}, "run_times": ["HSE06 relaxation and search for lower electronic states in our DFT code, 3 runs (145 atoms): 18 to 28 s each on one H100.", "HSE06 in our DFT code: both charges' relaxations, the points of both curves, and the searches for lower electronic states (145 atoms): 124 s on one H100.", "HSE06 relaxation of the perfect supercell, and band edges in the primitive cell, in our DFT code (144 atoms): 15 s on one H200.", "HSE06 electron–phonon couplings with the band edges in our DFT code (145 atoms): 88 s on one H100.", "DD-r²SCAN in our DFT code: both charges' relaxations, the points of both curves, and the searches for lower electronic states (145 atoms): 202 s on one H100.", "DD-r²SCAN relaxation of the perfect supercell, and band edges in the primitive cell, in our DFT code (144 atoms): 14 s on one H200.", "HISS in our DFT code: both charges' relaxations, the points of both curves, and the searches for lower electronic states (145 atoms): 208 s on one H100.", "HISS relaxation of the perfect supercell, and band edges in the primitive cell, in our DFT code (144 atoms): 24 s on one H200.", "r²SCAN in our DFT code: both charges' relaxations, the points of both curves, and the searches for lower electronic states (145 atoms): 1,355 s on 32 vCPUs (Intel Xeon).", "r²SCAN relaxation of the perfect supercell, and band edges in the primitive cell, in our DFT code (144 atoms): 10 s on 32 vCPUs (AMD EPYC)."]}